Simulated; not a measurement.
{"material": "amorphous Zr₆₉Al₁₉Hf₆Y₆ oxide", "family": "amorphous high-κ oxides", "design": {"base": "Zr", "second": "Hf", "second_percent": 6, "third": "Al", "third_percent": 19, "fourth": "Y", "fourth_percent": 6, "nitrogen": 0}, "nominal_atomic_percent": {"Al": 6.61, "Hf": 2.09, "O": 65.22, "Y": 2.09, "Zr": 24.0}, "method": "One cell of this glass, which learned potentials quenched from the melt and DFT then relaxed. One cell's values scatter about the glass's. Springs kept the hot anions from pairing. So fast a quench leaves more disorder than a real glass has, and the composition may really crystallise or unmix. VASP then calculated the cells in r²SCAN+rVV10 at one k-point, without spin. A cell counts as relaxed if no force is over 0.15 eV/Å. A learned potential proposes how the ions follow a strain or a field, and directions in which it slides are pinned. That can leave one cell's modulus a fifth too high. The moduli are Voigt's averages, an upper bound. Neighbours are counted within 1.32 times the cation's usual distance to its three nearest anions, and their means are over the cations. The mean bond length averages each kind of bond's median. The formation energy is from the elements' crystals and molecules, whose runs had their own cutoff and k-meshes, with no correction. The electrons' responses are plain r²SCAN's. The spectrum is of independent electrons on a finer mesh, with the empty bands raised by HSE06's shift. Tauc's line is fitted where α is 30,000 to 200,000 per cm, and no gap is given where it ends well below the cells' lowest transitions. The index is at 633 nm, from ε∞ in a finite field, with that spectrum's dispersion.", "check_against_measurements": {"summary": "Against measurements on dense films and bulk glasses of oxides and oxynitrides, this method's mean error, and its root-mean-square error in a change, were: density 1% low and 5% (45 cases); Young's modulus 18% low and 21% (29 cases); index 1% high and 3% (34 cases); dielectric constant κ 3% low and 37% (76 cases); Tauc gap 13% low and 23% (31 cases, and 1 with no value). Over amorphous materials of all sorts, they were 1% high and 2% for 50 bond lengths, and 1% high and 13% for 53 coordination numbers. No formation energy or thermal conductivity was compared.", "properties": {"density": {"bar": "met", "least_change_taken_as_resolved": "12%"}, "Young's modulus": {"bar": "missed, with an error in a change of 21% (23% among films), against a bar of 11% and 64% for predicting no change", "least_change_taken_as_resolved": "26%"}, "refractive index": {"bar": "missed, with an error in a change of 4.1% among films, against a bar of 3.5% and 19% for predicting no change", "least_change_taken_as_resolved": "7%"}, "dielectric constant κ": {"bar": "missed, with an error in a change of 37% (45% among films), against a bar of 15% and 90% for predicting no change", "least_change_taken_as_resolved": "57%"}, "Tauc gap": {"bar": "missed, with an error in a change of 23%, against a bar of 9% and 39% for predicting no change", "least_change_taken_as_resolved": "26%"}, "mean bond length": {"bar": "missed, with an error in a change of 2.7% among films, against a bar of 2% and 22% for predicting no change", "least_change_taken_as_resolved": "4%"}, "mean coordination number": {"bar": "missed, with an error in a change of 13% (15% among films), against a bar of 10% and 69% for predicting no change", "least_change_taken_as_resolved": "17%"}}}, "known_limit": "In the comparison with measurements, five of nine films with much La or Zr had a calculated κ of 1.6 to 1.8 times the measured one, though two of LaLuO₃ had a third too little. So a rise in κ that comes from adding either may not be real.", "atoms_in_the_cell": {"Al": 7, "Hf": 2, "O": 67, "Y": 3, "Zr": 24}, "density_g_per_cm3": 5.035, "youngs_modulus_gpa": 100.02, "mean_coordination": 5.944, "mean_bond_length_angstrom": 2.083, "formation_energy_ev_per_atom": -3.595, "bulk_modulus_gpa": 92.548, "shear_modulus_gpa": 37.89, "failures": [], "structure_from_the_learned_potential": {"cubic_cell_side_angstrom": 11.04, "positions_angstrom": {"Al": [[7.658, 10.296, 6.495], [9.353, 0.346, 2.963], [9.67, 1.226, 0.398], [6.651, 0.455, 1.447], [2.385, 10.577, 5.043], [3.98, 5.869, 11.0], [5.5, 8.877, 5.315]], "Hf": [[4.402, 9.953, 10.031], [10.43, 0.223, 5.881]], "O": [[8.38, 5.379, 10.321], [8.754, 1.808, 8.619], [9.576, 9.597, 6.867], [5.536, 8.231, 3.533], [5.858, 10.481, 6.086], [10.069, 10.341, 4.159], [10.019, 0.097, 10.125], [5.095, 4.835, 6.632], [3.087, 3.325, 3.301], [0.496, 7.008, 4.417], [5.956, 2.108, 1.928], [1.163, 0.894, 5.029], [4.038, 5.317, 9.202], [7.811, 3.919, 5.218], [8.241, 6.823, 6.757], [2.867, 7.18, 10.367], [7.366, 6.595, 4.057], [0.471, 8.804, 8.958], [10.091, 4.033, 8.045], [6.607, 3.051, 10.014], [2.973, 0.244, 6.651], [3.605, 2.621, 6.41], [3.241, 1.585, 0.891], [7.678, 10.36, 8.339], [0.221, 5.916, 9.417], [7.642, 4.491, 7.651], [6.035, 10.859, 10.92], [0.712, 6.422, 1.394], [0.992, 1.822, 10.575], [1.695, 4.149, 5.934], [5.375, 8.17, 9.911], [6.458, 2.204, 7.487], [4.216, 2.668, 9.04], [2.902, 11.035, 3.337], [1.248, 9.407, 5.947], [8.429, 0.783, 6.008], [5.411, 7.454, 6.351], [8.782, 7.84, 9.534], [3.633, 8.992, 8.239], [7.915, 1.355, 0.41], [2.524, 6.703, 7.127], [2.901, 4.479, 0.42], [7.537, 9.053, 5.153], [10.58, 0.654, 1.751], [2.117, 8.455, 3.164], [9.781, 2.937, 10.908], [7.434, 4.442, 2.115], [10.679, 6.382, 6.939], [3.136, 5.94, 4.398], [0.51, 0.58, 7.795], [5.55, 4.76, 3.97], [3.697, 9.194, 4.995], [5.796, 5.557, 0.276], [1.493, 3.222, 8.47], [2.528, 10.828, 9.711], [9.427, 7.951, 3.158], [4.048, 6.479, 1.782], [7.983, 10.467, 2.226], [0.468, 8.998, 0.759], [6.311, 6.221, 8.676], [5.147, 0.238, 8.627], [7.084, 7.587, 1.408], [8.509, 1.832, 3.309], [5.254, 2.142, 4.553], [3.454, 9.655, 0.793], [10.49, 2.274, 6.309], [5.347, 10.789, 2.544]], "Y": [[1.544, 0.002, 0.699], [9.69, 7.792, 5.47], [2.343, 5.264, 2.432]], "Zr": [[10.715, 2.255, 9.067], [5.633, 4.112, 8.522], [1.637, 2.187, 6.539], [4.915, 1.088, 6.795], [8.556, 2.804, 6.815], [6.924, 1.024, 9.384], [6.825, 5.739, 5.827], [9.138, 5.834, 8.354], [7.594, 8.662, 3.105], [6.998, 7.039, 10.428], [9.542, 9.594, 8.938], [2.776, 2.817, 10.331], [7.918, 3.707, 0.282], [3.962, 9.273, 2.668], [2.249, 7.543, 5.201], [4.129, 1.587, 2.733], [0.97, 7.377, 10.517], [4.452, 7.107, 8.169], [0.263, 8.003, 2.511], [1.1, 5.239, 7.598], [1.876, 9.976, 8.016], [6.018, 6.049, 2.433], [3.886, 4.102, 5.065], [6.97, 3.003, 3.595]]}}, "structure_relaxed_by_dft": {"cubic_cell_side_angstrom": 11.035, "positions_angstrom": {"Al": [[7.629, 10.307, 6.513], [9.354, 0.322, 2.977], [9.667, 1.217, 0.414], [6.662, 0.442, 1.451], [2.384, 10.574, 5.049], [3.972, 5.82, 10.99], [5.491, 8.887, 5.343]], "Hf": [[4.403, 9.951, 10.036], [10.421, 0.221, 5.887]], "O": [[8.356, 5.352, 10.303], [8.763, 1.824, 8.634], [9.563, 9.599, 6.881], [5.501, 8.229, 3.555], [5.822, 10.492, 6.142], [10.054, 10.299, 4.173], [10.041, 0.107, 10.134], [5.104, 4.795, 6.607], [3.101, 3.317, 3.275], [0.486, 7.028, 4.405], [5.991, 2.103, 1.919], [1.151, 0.877, 5.02], [4.055, 5.297, 9.191], [7.83, 3.935, 5.212], [8.254, 6.812, 6.736], [2.873, 7.144, 10.359], [7.337, 6.606, 4.037], [0.479, 8.814, 8.964], [10.11, 4.034, 8.029], [6.566, 3.036, 10.019], [2.958, 0.241, 6.663], [3.552, 2.589, 6.277], [3.312, 1.551, 0.859], [7.688, 10.365, 8.353], [0.209, 5.925, 9.427], [7.645, 4.489, 7.66], [6.044, 10.834, 10.929], [0.712, 6.437, 1.386], [1.013, 1.848, 10.601], [1.67, 4.184, 5.947], [5.379, 8.168, 9.907], [6.487, 2.201, 7.475], [4.206, 2.627, 8.851], [2.931, 0.016, 3.359], [1.23, 9.411, 5.958], [8.419, 0.782, 6.014], [5.402, 7.443, 6.358], [8.781, 7.831, 9.543], [3.612, 8.988, 8.266], [7.912, 1.352, 0.396], [2.547, 6.697, 7.113], [2.917, 4.406, 0.385], [7.495, 9.071, 5.167], [10.581, 0.647, 1.764], [2.084, 8.52, 3.184], [9.776, 2.932, 10.925], [7.422, 4.446, 2.12], [10.708, 6.42, 6.954], [3.084, 5.935, 4.357], [0.482, 0.597, 7.79], [5.547, 4.76, 3.968], [3.685, 9.192, 5.02], [5.786, 5.54, 0.27], [1.503, 3.209, 8.458], [2.544, 10.884, 9.702], [9.395, 7.947, 3.152], [4.015, 6.419, 1.768], [7.996, 10.454, 2.212], [0.467, 9.01, 0.759], [6.317, 6.226, 8.657], [5.159, 0.235, 8.654], [7.043, 7.594, 1.405], [8.527, 1.818, 3.317], [5.294, 2.139, 4.527], [3.443, 9.64, 0.794], [10.476, 2.284, 6.252], [5.364, 10.77, 2.544]], "Y": [[1.55, 0.009, 0.713], [9.705, 7.817, 5.476], [2.294, 5.198, 2.391]], "Zr": [[10.716, 2.271, 9.095], [5.666, 4.111, 8.499], [1.595, 2.208, 6.512], [4.881, 1.14, 6.846], [8.557, 2.801, 6.812], [6.93, 1.018, 9.399], [6.826, 5.74, 5.813], [9.147, 5.833, 8.349], [7.559, 8.655, 3.111], [6.996, 7.035, 10.425], [9.547, 9.587, 8.953], [2.83, 2.745, 10.271], [7.891, 3.691, 0.295], [3.948, 9.282, 2.679], [2.244, 7.547, 5.2], [4.163, 1.592, 2.735], [0.975, 7.388, 10.519], [4.448, 7.106, 8.182], [0.241, 8.013, 2.517], [1.12, 5.254, 7.622], [1.88, 10.0, 8.016], [5.993, 6.034, 2.42], [3.873, 4.131, 5.04], [6.99, 2.997, 3.608]]}}, "run_times": ["melt and quench on the learned potential PET-MAD-S 1.6 (with VASP's single points, to correct its pressure), 6 runs (98 to 103 atoms): 5,098 to 7,643 s each on 4 vCPUs (AMD EPYC).", "r²SCAN+rVV10 relaxation in VASP, 6 runs (98 to 103 atoms): 388 to 846 s each on 16 vCPUs (AMD EPYC, Intel Xeon).", "r²SCAN response to a field in VASP, 4 runs (98 to 103 atoms): 868 to 2,464 s each on 16 vCPUs (AMD EPYC, Intel Xeon).", "r²SCAN+rVV10 force constants in VASP, 4 runs (98 to 103 atoms): 522 to 696 s each on 16 vCPUs (AMD EPYC, Intel Xeon).", "r²SCAN+rVV10 elastic constants in VASP, 6 runs (98 to 103 atoms): 728 to 1,313 s each on 16 vCPUs (AMD EPYC).", "HSE06 levels in VASP, 4 runs (98 to 103 atoms): 269 to 297 s each on 16 vCPUs (AMD EPYC, Intel Xeon).", "r²SCAN optical spectrum in VASP, 4 runs (98 to 103 atoms): 534 to 824 s each on 16 vCPUs (AMD EPYC, Intel Xeon)."]}